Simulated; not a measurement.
{"formula": "Sr3FeSbO7", "space_group": "I4mm", "property": "electronic permittivity and Born charges", "method": {"name": "HSE06 perturbation theory, with the ions held, on the structure from r²SCAN+U (U = 2.5 eV on Fe), in its magnetic order and averaged over that order's domains", "program": "dft", "known_error": "In our tests of HSE06 on 15 magnetic insulators, beside four in which it gave no value or didn't finish, the electronic permittivity was typically 6% from the measured one, and no crystal's mean error was much over 10%, except in two compounds of Eu, whose values were 20 and 51% too high."}, "notes": ["The indices and the reflectance, at normal incidence, hold well below the gap and above the vibrations, and the polarisability is by Clausius and Mossotti's relation. A single permittivity is a mean over directions, and the single index and the reflectance follow from the mean electronic permittivity. The principal indices are listed lowest first, and the birefringence is their spread.", "Tensors have x along a and y in the plane of a and b, and a Born tensor is that of the atom at its site's listed position, with a row for each direction of the field. An element's sites are numbered in the structure's order.", "The structure's stability wasn't tested in HSE06.", "The values leave out spin–orbit coupling.", "The remaining notes are on the crystal's structure and ground state.", "In our tests on oxides, the gap in r²SCAN with a U missed measured ones by 0.5 eV on average, and was about as often too wide as too narrow.", "r²SCAN+U can choose the wrong magnetic order, or give one to a crystal that really has none."], "values": {"electronic_permittivity": 3.91, "refractive_index": 1.98, "principal_refractive_indices": [1.944, 1.993, 1.993], "birefringence": 0.049, "reflectance_below_the_gap": 0.108, "electronic_polarisability_Å3_per_formula_unit": 19.3, "electronic_permittivity_tensor": [[3.97, 0, 0], [0, 3.97, 0], [0, 0, 3.78]], "born_charges_e": [{"site": "Sr1", "mean": 2.42, "tensor": [[2.43, 0, 0], [0, 2.43, 0], [0, 0, 2.38]]}, {"site": "Sr2", "mean": 2.53, "tensor": [[2.52, 0, 0], [0, 2.52, 0], [0, 0, 2.54]]}, {"site": "Sr3", "mean": 2.51, "tensor": [[2.32, 0, 0], [0, 2.32, 0], [0, 0, 2.88]]}, {"site": "Fe", "mean": 3.82, "tensor": [[4.22, 0, 0], [0, 4.22, 0], [0, 0, 3.01]]}, {"site": "Sb", "mean": 4.94, "tensor": [[5.35, 0, 0], [0, 5.35, 0], [0, 0, 4.14]]}, {"site": "O1", "mean": -2.3, "tensor": [[-1.88, 0, 0], [0, -1.88, 0], [0, 0, -3.14]]}, {"site": "O2", "mean": -2.04, "tensor": [[-1.75, 0, 0], [0, -1.75, 0], [0, 0, -2.61]]}, {"site": "O3", "mean": -2.15, "tensor": [[-1.92, 0, 0], [0, -1.92, 0], [0, 0, -2.61]]}, {"site": "O4", "mean": -2.54, "tensor": [[-3.77, 0, 0], [0, -2.15, 0], [0, 0, -1.69]]}, {"site": "O5", "mean": -2.33, "tensor": [[-3.77, 0, 0], [0, -1.6, 0], [0, 0, -1.61]]}]}, "structure": {"cell": {"a": 3.942, "c": 21.156}, "sites": [["Sr", "2a", 0, 0, 0], ["Sr", "2a", 0, 0, 0.1647], ["Sr", "2a", 0, 0, 0.3718], ["Fe", "2a", 0, 0, 0.5752], ["Sb", "2a", 0, 0, 0.7806], ["O", "2a", 0, 0, 0.4826], ["O", "2a", 0, 0, 0.6905], ["O", "2a", 0, 0, 0.8748], ["O", "4b", 0, 0.5, 0.085], ["O", "4b", 0, 0.5, 0.2858]], "relaxed_in": "r²SCAN+U (U = 2.5 eV on Fe)", "starting_structure": "a calculated one, made by putting other elements into a structure from the Materials Project or the Crystallography Open Database and relaxing it with the learned potential PET-OMat"}, "ground_state": {"method": "r²SCAN+U", "program": "dft", "energy_above_hull_meV_per_atom": 36, "magnetic_order": "antiferromagnetic"}, "run_times": {"this_property": ["HSE06 single point (24 atoms, 24 k-points, spin-polarised): 46 s on 16 vCPUs (AMD EPYC).", "HSE06 DFPT permittivity and Born charges with their ground state (24 atoms, 24 k-points, further k-points of its own for the field's response, spin-polarised): 3.3 min on 32 vCPUs (AMD EPYC).", "Together these used 2.0 vCPU-hours."]}}